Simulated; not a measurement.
{"formula": "Ca3Cu2Si3", "space_group": "Cmcm", "property": "plasma frequency and Fermi velocity", "method": {"name": "r²SCAN", "program": "The DFT code and BoltzTraP2 26.3.1", "known_error": "In our tests on 28 metals, its plasma frequencies missed the measured ones by 13% in the median and were mostly too high, most of all in the magnets Fe and FeSn, at 1.7 and 2.6 times the measured."}, "notes": ["BoltzTraP2 interpolated the bands from 2092 irreducible k-points. The sums over the Fermi surface are at 300 K, without spin–orbit coupling. The plasma frequency is Drude's, unscreened. All electrons are taken to have one mean free path λ, which isn't calculated. Correlations that make electrons heavier are left out."], "values": {"plasma_frequency_eV": 3.16, "rms_fermi_velocity_1e5_m_per_s": 4.3, "resistivity_times_mean_free_path_1e-16_ohm_m2": 22.8, "lowest_plasma_frequency_eV": 1.91, "highest_plasma_frequency_eV": 4.34, "resistivity_times_mean_free_path_along_best_axis_1e-16_ohm_m2": 13.8, "resistivity_times_mean_free_path_along_worst_axis_1e-16_ohm_m2": 53.7}, "structure": {"cell": {"a": 4.061, "b": 10.859, "c": 15.161}, "sites": [["Ca", "4c", 0, 0.0591, 0.25], ["Ca", "8f", 0, 0.3529, 0.0957], ["Cu", "8f", 0, 0.3575, 0.6185], ["Si", "4c", 0, 0.7683, 0.25], ["Si", "8f", 0, 0.0747, 0.0546]], "relaxed_in": "r²SCAN", "starting_structure": "a calculated one from the Alexandria database"}, "ground_state": {"method": "r²SCAN", "program": "dft", "energy_above_hull_meV_per_atom": 17, "magnetic_order": "none"}, "notes_on_the_results": {"notes": ["The plasma frequency is 4.34 eV along a, 2.72 along b and 1.91 along c, with a root mean square of 3.16. On their own k-mesh, these sums have 0.43 states per eV and atom at the Fermi level.", "The resistivity times λ is 13.8 × 10⁻¹⁶ Ω m² along a, 24.6 along b and 53.7 along c, with a harmonic mean of 22.8."]}, "run_times": {"this_property": ["r²SCAN single point with band energies, 10 runs (16 atoms, 180 k-points): from 14 s (bands at 60 k-points) to 50 s (bands at 1,046 k-points) on 16 vCPUs (AMD EPYC), summing to 5.6 min.", "BoltzTraP2, band interpolation and Boltzmann transport, 5 runs (16 atoms, 8 bands): from 3 s (60 irreducible k-points) to 28 s (2,092 irreducible k-points) on 4 vCPUs (AMD EPYC), summing to 45 s.", "Together these used 92 vCPU-minutes."]}}